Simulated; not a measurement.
{"formula": "Au5GeSb4", "space_group": "I4/mmm", "property": "electric field gradients and quadrupole couplings", "method": {"name": "r²SCAN", "program": "dft", "known_error": "In our tests on 74 crystals, 83 quadrupole couplings of various elements lay typically 10% from the measured ones, and within 25% four times in five, though small ones can be far off."}, "notes": ["Spin–orbit coupling is left out, which can move the gradients at and beside Au and Sb. In our tests it moved some heavy elements' by next to nothing, and Bi's in Bi₂Se₃ by over half."], "caution": "Some of these results are doubtful; see the notes after them.", "structure": {"cell": {"a": 3.998, "c": 28.167}, "sites": [["Au", "2a", 0, 0, 0], ["Au", "4e", 0, 0, 0.1997], ["Au", "4e", 0, 0, 0.404], ["Ge", "2b", 0, 0, 0.5], ["Sb", "4e", 0, 0, 0.098], ["Sb", "4e", 0, 0, 0.3003]], "relaxed_in": "r²SCAN", "starting_structure": "a calculated one from the Alexandria database"}, "values": {"sites": null}, "ground_state": {"method": "r²SCAN", "program": "dft", "energy_above_hull_meV_per_atom": 69, "magnetic_order": "none"}, "notes_on_the_results": {"notes": ["The gradients are for atoms at rest. Vzz is the tensor's principal value of largest size, in 10²¹ V/m², and η its asymmetry. C_Q is the size of eQVzz/h, for ¹⁹⁷Au, which has spin 3/2 and Q = +547 mb (Stone, IAEA, INDC(NDS)-0833, 2021). A site's number counts its element's sites in the structure's order. None is given as a value, since a gradient at Au didn't settle.", "At Au1, Vzz = −11.1 along c (towards a neighbouring Sb) and η = 0.03, so ¹⁹⁷Au has C_Q = 147 MHz and its NQR line at 73.6 MHz.", "The gradient at Au2 didn't settle, since its Vzz of about +0.29 changes by 0.25 on a coarser mesh of k-points.", "At Au3, Vzz = +5.18 along c (along its bonds to Ge and Sb) and η = 0.02, so ¹⁹⁷Au has C_Q = 68.5 MHz and its NQR line at 34.2 MHz.", "By Löwdin's projections, Au1's d orbitals hold 9.59 electrons, and dxy + dx²−y² − (dxz + dyz)/2 − dz² is +0.03, with z along the axis of Vzz; Au3's d orbitals hold 9.60 electrons, and dxy + dx²−y² − (dxz + dyz)/2 − dz² is −0.01, with z along the axis of Vzz. These counts move charge from anions to cations, so they compare only between sites with like neighbours, and to about 0.03 electron. A positive imbalance makes Vzz more positive, but uneven p orbitals, which aren't counted, often outweigh it.", "Vzz at other sites: Ge −3.43, Sb1 −1.66, Sb2 +2.80.", "At another element's site that isn't called unsure, a coarser mesh of k-points may change the gradient by up to a quarter, or by 0.04 × 10²¹ V/m² where it is small.", "The remaining notes are on the crystal's structure and ground state.", "The crystal's relaxation began in space group C2/m with 10 atoms in the primitive cell, and ended within 0.03 Å of the higher symmetry of space group I4/mmm."]}, "run_times": {"this_property": ["r²SCAN single point with electric field gradients, 2 runs (10 atoms, 800 eV cutoff): 74 s (968 k-points) and 2.4 min (1,875 k-points) on 16 vCPUs (AMD EPYC).", "r²SCAN single point (10 atoms, 405 k-points): 20 s on 16 vCPUs (AMD EPYC).", "Together these used 64 vCPU-minutes."]}}